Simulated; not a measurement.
{"material": "amorphous Ta₆₂Ba₁₅Zr₁₃Ge₁₀ oxide", "family": "optical oxide films and glasses", "design": {"base": "Ta", "second": "Ba", "second_percent": 15, "third": "Ge", "third_percent": 10, "fourth": "Zr", "fourth_percent": 13}, "nominal_atomic_percent": {"Ba": 4.75, "Ge": 3.16, "O": 68.35, "Ta": 19.62, "Zr": 4.11}, "method": "One cell of this glass, which learned potentials quenched from the melt and DFT then relaxed. One cell's values scatter about the glass's. Springs kept the hot anions from pairing. So fast a quench leaves more disorder than a real glass has, and the composition may really crystallise or unmix. VASP then calculated the cells in r²SCAN+rVV10 at one k-point, without spin. A cell counts as relaxed if no force is over 0.15 eV/Å. A learned potential proposes how the ions follow a strain or a field, and directions in which it slides are pinned. That can leave one cell's modulus a fifth too high. The moduli are Voigt's averages, an upper bound. Neighbours are counted within 1.32 times the cation's usual distance to its three nearest anions, and their means are over the cations. The mean bond length averages each kind of bond's median. The formation energy is from the elements' crystals and molecules, whose runs had their own cutoff and k-meshes, with no correction. The electrons' responses are plain r²SCAN's. The spectrum is of independent electrons on a finer mesh, with the empty bands raised by HSE06's shift. Tauc's line is fitted where α is 30,000 to 200,000 per cm, and no gap is given where it ends well below the cells' lowest transitions. The index is at 633 nm, from ε∞ in a finite field, with that spectrum's dispersion.", "check_against_measurements": {"summary": "Against measurements on dense films and bulk glasses of oxides and oxynitrides, this method's mean error, and its root-mean-square error in a change, were: density 1% low and 5% (45 cases); Young's modulus 18% low and 21% (29 cases); index 1% high and 3% (34 cases); dielectric constant κ 3% low and 37% (76 cases); Tauc gap 13% low and 23% (31 cases, and 1 with no value). Over amorphous materials of all sorts, they were 1% high and 2% for 50 bond lengths, and 1% high and 13% for 53 coordination numbers. No formation energy or thermal conductivity was compared.", "properties": {"density": {"bar": "met", "least_change_taken_as_resolved": "12%"}, "Young's modulus": {"bar": "missed, with an error in a change of 21% (23% among films), against a bar of 11% and 64% for predicting no change", "least_change_taken_as_resolved": "26%"}, "refractive index": {"bar": "missed, with an error in a change of 4.1% among films, against a bar of 3.5% and 19% for predicting no change", "least_change_taken_as_resolved": "7%"}, "dielectric constant κ": {"bar": "missed, with an error in a change of 37% (45% among films), against a bar of 15% and 90% for predicting no change", "least_change_taken_as_resolved": "57%"}, "Tauc gap": {"bar": "missed, with an error in a change of 23%, against a bar of 9% and 39% for predicting no change", "least_change_taken_as_resolved": "26%"}, "mean bond length": {"bar": "missed, with an error in a change of 2.7% among films, against a bar of 2% and 22% for predicting no change", "least_change_taken_as_resolved": "4%"}, "mean coordination number": {"bar": "missed, with an error in a change of 13% (15% among films), against a bar of 10% and 69% for predicting no change", "least_change_taken_as_resolved": "17%"}}}, "atoms_in_the_cell": {"Ba": 5, "Ge": 3, "O": 71, "Ta": 20, "Zr": 5}, "density_g_per_cm3": 6.965, "youngs_modulus_gpa": 83.781, "mean_coordination": 6.212, "mean_bond_length_angstrom": 2.162, "formation_energy_ev_per_atom": -3.079, "bulk_modulus_gpa": 71.857, "shear_modulus_gpa": 32.083, "failures": [], "structure_from_the_learned_potential": {"cubic_cell_side_angstrom": 11.387, "positions_angstrom": {"Ba": [[10.198, 8.8, 11.335], [2.706, 1.879, 9.485], [9.143, 5.034, 0.846], [1.373, 10.609, 5.808], [1.683, 6.12, 9.173]], "Ge": [[9.539, 9.206, 6.86], [10.925, 1.618, 11.343], [11.364, 2.516, 4.342]], "O": [[7.001, 6.664, 3.663], [7.99, 10.271, 0.983], [10.648, 1.635, 6.253], [5.75, 9.087, 10.68], [10.22, 7.625, 7.204], [9.142, 4.327, 8.502], [6.875, 1.976, 6.572], [0.253, 8.202, 4.939], [5.607, 9.029, 2.061], [3.621, 10.767, 10.456], [8.311, 4.213, 3.35], [0.548, 2.94, 8.421], [0.263, 7.91, 2.257], [8.07, 9.392, 3.435], [8.411, 11.334, 6.957], [9.785, 1.682, 3.988], [3.234, 8.852, 5.27], [5.957, 10.88, 8.891], [2.81, 5.011, 1.794], [6.882, 7.119, 0.541], [6.179, 2.018, 8.881], [9.042, 2.019, 8.059], [10.71, 0.734, 9.828], [7.795, 8.837, 6.719], [0.845, 10.17, 11.206], [11.337, 3.918, 5.47], [3.218, 7.522, 3.108], [2.437, 4.072, 10.938], [4.231, 5.906, 5.628], [5.851, 8.995, 4.585], [3.113, 4.436, 7.711], [7.63, 6.705, 9.259], [10.272, 6.618, 9.851], [8.658, 3.494, 6.047], [5.451, 4.751, 1.772], [7.81, 0.398, 4.406], [5.198, 7.963, 8.583], [1.404, 1.505, 4.451], [8.13, 5.939, 6.645], [8.427, 9.991, 9.622], [7.348, 2.743, 1.239], [0.247, 3.286, 2.762], [10.978, 5.35, 7.427], [5.948, 4.403, 7.529], [5.843, 0.567, 0.138], [8.009, 0.919, 10.286], [6.241, 4.354, 4.862], [10.524, 10.283, 2.704], [2.988, 9.93, 1.76], [1.452, 6.009, 4.056], [3.465, 3.302, 4.9], [9.022, 7.616, 1.941], [7.346, 3.805, 10.028], [2.262, 7.552, 0.449], [3.743, 10.875, 7.658], [5.873, 11.073, 5.971], [3.492, 11.33, 4.05], [4.836, 3.008, 11.129], [0.461, 5.428, 1.196], [4.213, 2.08, 7.072], [9.632, 6.46, 4.469], [10.911, 3.388, 0.01], [9.66, 9.838, 5.244], [9.78, 1.045, 1.103], [10.48, 10.22, 7.978], [4.682, 5.964, 10.575], [2.782, 8.62, 9.517], [2.77, 2.519, 2.088], [1.754, 6.803, 6.578], [5.211, 1.953, 3.321], [1.234, 1.681, 0.365]], "Ta": [[4.125, 4.63, 0.423], [5.478, 0.755, 7.422], [7.253, 9.951, 5.246], [8.72, 1.514, 5.776], [1.645, 6.709, 2.062], [2.471, 9.5, 0.031], [4.289, 9.665, 8.999], [9.309, 6.258, 8.311], [7.377, 3.366, 8.057], [3.327, 1.824, 3.708], [10.6, 3.376, 7.343], [6.954, 10.623, 10.858], [6.076, 7.221, 10.133], [7.136, 7.969, 2.328], [1.253, 3.574, 1.188], [4.316, 4.11, 6.443], [6.644, 2.289, 10.972], [2.865, 7.025, 5.078], [7.902, 5.364, 4.849], [9.241, 0.151, 8.794]], "Zr": [[10.155, 8.465, 3.589], [4.104, 9.456, 3.396], [11.37, 6.27, 5.572], [9.025, 0.025, 2.6], [6.376, 3.498, 2.985]]}}, "structure_relaxed_by_dft": {"cubic_cell_side_angstrom": 11.339, "positions_angstrom": {"Ba": [[10.064, 8.739, 11.31], [2.84, 1.896, 9.454], [9.149, 5.006, 0.938], [1.392, 10.612, 5.818], [1.709, 6.109, 9.161]], "Ge": [[9.44, 9.076, 6.885], [10.901, 1.601, 11.227], [0.01, 2.538, 4.237]], "O": [[6.962, 6.566, 3.753], [7.959, 10.329, 0.989], [10.632, 1.519, 6.271], [5.67, 9.087, 10.643], [10.109, 7.485, 7.204], [9.275, 4.204, 8.576], [6.872, 2.026, 6.453], [0.225, 8.167, 4.958], [5.583, 9.116, 1.991], [3.576, 10.742, 10.416], [8.292, 4.16, 3.408], [0.633, 2.819, 8.419], [0.203, 7.853, 2.242], [8.057, 9.409, 3.398], [8.271, 11.251, 6.944], [9.773, 1.688, 3.977], [3.264, 8.848, 5.245], [5.907, 10.876, 8.858], [2.777, 5.012, 1.797], [6.79, 7.149, 0.624], [6.221, 2.047, 8.757], [8.975, 2.0, 7.97], [10.666, 0.702, 9.732], [7.698, 8.717, 6.702], [0.753, 10.117, 11.167], [0.013, 3.85, 5.46], [3.21, 7.513, 3.082], [2.445, 4.096, 10.863], [4.222, 5.886, 5.586], [5.915, 8.843, 4.426], [2.953, 4.39, 7.597], [7.712, 6.799, 9.317], [10.319, 6.51, 9.9], [8.724, 3.466, 6.005], [5.419, 4.753, 1.822], [7.8, 0.381, 4.389], [5.182, 7.932, 8.566], [1.406, 1.485, 4.324], [7.915, 5.542, 6.897], [8.324, 9.948, 9.611], [7.347, 2.825, 1.162], [0.217, 3.352, 2.693], [10.995, 5.275, 7.419], [5.746, 4.33, 7.558], [5.791, 0.685, 0.074], [7.997, 0.952, 10.237], [6.198, 4.257, 4.873], [10.501, 10.253, 2.747], [2.899, 9.914, 1.763], [1.444, 6.001, 4.038], [3.442, 3.291, 4.778], [8.898, 7.567, 2.034], [7.306, 3.915, 9.862], [2.268, 7.54, 0.444], [3.725, 10.859, 7.613], [5.824, 10.968, 5.903], [3.492, 11.299, 4.047], [4.855, 3.084, 11.014], [0.46, 5.434, 1.117], [4.202, 2.06, 6.969], [9.522, 6.404, 4.641], [10.883, 3.38, 11.276], [9.527, 9.751, 5.272], [9.788, 1.074, 1.09], [10.377, 10.105, 7.972], [4.681, 5.978, 10.555], [2.717, 8.619, 9.447], [2.793, 2.542, 1.978], [1.762, 6.798, 6.557], [5.218, 1.886, 3.223], [1.258, 1.674, 0.307]], "Ta": [[4.126, 4.647, 0.441], [5.509, 0.781, 7.355], [7.239, 9.89, 5.228], [8.72, 1.479, 5.76], [1.629, 6.685, 2.044], [2.407, 9.49, 0.018], [4.263, 9.632, 8.949], [9.329, 6.134, 8.397], [7.405, 3.516, 7.868], [3.324, 1.819, 3.61], [10.644, 3.277, 7.345], [6.873, 10.629, 10.84], [6.084, 7.235, 10.14], [7.016, 7.96, 2.467], [1.258, 3.572, 1.102], [4.232, 4.073, 6.396], [6.666, 2.373, 10.813], [2.876, 7.025, 5.045], [7.87, 5.269, 4.913], [9.152, 0.138, 8.752]], "Zr": [[10.104, 8.444, 3.59], [4.081, 9.463, 3.345], [0.023, 6.203, 5.589], [9.003, 0.056, 2.578], [6.366, 3.453, 2.97]]}}, "run_times": ["melt and quench on the learned potential PET-MAD-S 1.6 (with VASP's single points, to correct its pressure), 6 runs (101 to 104 atoms): 5,931 to 10,053 s each on 4 vCPUs (AMD EPYC).", "r²SCAN+rVV10 relaxation in VASP, 6 runs (101 to 104 atoms): 1,567 to 2,569 s each on 16 vCPUs (AMD EPYC, Intel Xeon).", "r²SCAN response to a field in VASP, 4 runs (101 to 102 atoms): 2,487 to 4,375 s each on 16 vCPUs (AMD EPYC).", "r²SCAN response to a field in VASP (again, by damped steps, as the Born charges had missed their sum rule) (101 atoms): 4,901 s on 16 vCPUs (AMD EPYC).", "r²SCAN+rVV10 force constants in VASP, 4 runs (101 to 102 atoms): 955 to 1,382 s each on 16 vCPUs (AMD EPYC, Intel Xeon).", "r²SCAN+rVV10 elastic constants in VASP, 6 runs (101 to 104 atoms): 1,592 to 2,926 s each on 16 vCPUs (AMD EPYC).", "HSE06 levels in VASP, 4 runs (101 to 102 atoms): 338 to 376 s each on 16 vCPUs (AMD EPYC).", "r²SCAN optical spectrum in VASP, 4 runs (101 to 102 atoms): 974 to 1,413 s each on 16 vCPUs (AMD EPYC)."]}